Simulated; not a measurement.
{"formula": "TaNbMo6", "space_group": "P4/mmm", "property": "relaxed structure and formation energy", "method": {"name": "r²SCAN", "program": "dft", "known_error": "On alloys and other crystals with few anions or none in our tests, it missed measured formation enthalpies by 0.05 eV per atom and volumes by 1.5% on average. Its competing phases and elements may have used any of our builds. Put on one zero, their energies agreed within 0.13 meV per atom in nine of ten, but about one magnetic run in fifty ended in another state."}, "notes": ["A learned potential took the relaxation's first steps, and DFT finished it. No distortion of lower symmetry was looked for, except any that an order of spins or orbitals brings, so the crystal may be unstable against one.", "The values with spin–orbit coupling rest on a further run, with no atom moved. All the others leave it out.", "The hull is built from a list of measured and predicted phases of these elements, in the same method. Most of those were relaxed by a learned potential and then loosely by DFT, which in a few left the potential's cell as it was.", "In our tests the cohesive energies of 22 transition metals missed by 0.4 eV per atom on average, and a compound carries its elements' errors in proportion.", "The states at the Fermi level are averaged over about 0.1 eV.", "A label such as Mo1 counts that element's sites, in the structure's order.", "The formation energy is relative to bcc Ta, bcc Nb and bcc Mo.", "Our list of phases has no other structure of this formula, so none was compared."], "values": {"formation_energy_eV_per_atom": -0.106, "energy_above_hull_meV_per_atom": 9, "cohesive_energy_eV_per_atom": 6.13, "band_gap_eV": 0.0, "states_at_fermi_level_per_eV_per_atom": 0.53, "unenhanced_sommerfeld_coefficient_mJ_per_K2_per_mol_of_atoms": 1.24, "density_g_per_cm3": 10.95, "volume_Å3_per_atom": 16.1, "magnetic_order": "none", "formation_energy_with_spin_orbit_eV_per_atom": -0.107, "band_gap_with_spin_orbit_eV": 0.0, "states_at_fermi_level_with_spin_orbit_per_eV_per_atom": 0.53, "dimensions_of_bonding": 3, "is_polar": false, "nearest_neighbours_Å": {"Mo–Mo": 2.75, "Nb–Mo": 2.75, "Ta–Mo": 2.76}, "neighbours": {"Ta": "14 Mo (8 at 2.76 and 6 at 3.18 Å)", "Nb": "14 Mo (8 at 2.75 and 6 at 3.18 Å)", "Mo1": "8 Mo at 2.75 Å, 4 Nb at 3.18 Å and 2 Ta at 3.18 Å", "Mo2": "8 Mo at 2.76 Å, 4 Ta at 3.18 Å and 2 Nb at 3.18 Å", "Mo3": "2 Nb at 2.75 Å, 10 Mo (4 at 2.75 to 2.76 and 6 at 3.18 to 3.19 Å) and 2 Ta at 2.76 Å"}, "lowest_mixture_of_other_formulas": [{"formula": "TaMo4", "space_group": "I4/mmm", "share_of_atoms": 0.625, "formation_energy_eV_per_atom": -0.115, "structure_is_from": "Alexandria"}, {"formula": "NbMo2", "space_group": "I4/mmm", "share_of_atoms": 0.375, "formation_energy_eV_per_atom": -0.114, "structure_is_from": "OQMD"}], "energy_above_that_mixture_meV_per_atom": 9}, "structure": {"cell": {"a": 4.5, "c": 6.363}, "sites": [["Ta", "1a", 0, 0, 0], ["Nb", "1d", 0.5, 0.5, 0.5], ["Mo", "1b", 0, 0, 0.5], ["Mo", "1c", 0.5, 0.5, 0], ["Mo", "4i", 0, 0.5, 0.2505]], "relaxed_in": "r²SCAN", "before_relaxation": {"source": "a calculated one from the Open Quantum Materials Database", "space_group": "P4/mmm", "cell": {"a": 4.518, "c": 6.388}, "sites": [["Ta", "1a", 0, 0, 0], ["Nb", "1d", 0.5, 0.5, 0.5], ["Mo", "1b", 0, 0, 0.5], ["Mo", "1c", 0.5, 0.5, 0], ["Mo", "4i", 0, 0.5, 0.2501]]}}, "notes_on_the_results": {"notes": ["The relaxed crystal is itself among the listed phases, one from OQMD.", "No lower state came from starting with parallel or opposed spins."]}, "run_times": {"relaxation_and_ground_state": ["The learned potential PET-MAD, first guess at the structure, which DFT may not use (8 atoms): 11 s on 4 vCPUs (Intel Xeon).", "r²SCAN single point, 11 runs: from 9 s (8 atoms, 256 k-points, light settings) to 32 s (16 atoms, 128 k-points, spin-polarised, light settings) on 4 vCPUs (AMD EPYC), summing to 2.9 min.", "r²SCAN relaxation (8 atoms, 256 k-points, 5 steps): 16 s on 4 vCPUs (AMD EPYC).", "r²SCAN single point with band energies (8 atoms, 360 k-points, bands at 186 k-points): 15 s on 4 vCPUs (AMD EPYC).", "r²SCAN single point with density of states (8 atoms, 245 k-points, 1,960-point k-mesh for the density of states): 15 s on 4 vCPUs (AMD EPYC).", "r²SCAN+SOC single point with density of states (8 atoms, 245 k-points, 1,960-point k-mesh for the density of states): 18 s on 16 vCPUs (AMD EPYC).", "Together these used 20 vCPU-minutes."]}}